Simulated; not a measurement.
{"formula": "Cu2HgGeS4", "space_group": "Pmn2_1", "property": "lattice thermal conductivity", "of": {"temperature_K": 300}, "method": {"name": "the phonons' Boltzmann equation with three-phonon, four-phonon and isotope scattering, and wave-like tunnelling between branches, on forces from r²SCAN", "program": "The DFT code, phono3py 4.13 and FourPhonon 1.3, with our own scripts for the force constants", "known_error": "In our test of r²SCAN near 300 K on 44 crystals that are bonded in three dimensions, it lay typically 13% above single crystals' measured values and 50% above polycrystals', and one in ten was off by a factor of 2."}, "notes": ["The crystal is taken as perfectly ordered, and any mixing of its elements on one kind of site, as in a solid solution, would usually lower the conductivity, and greatly if their masses differ widely.", "The conductivity is a mean over directions, for the perfect lattice as it is at 0 K, whether or not that survives to this temperature.", "The force constants were fitted to the forces in 86 randomly displaced supercells, with Born charges found by perturbation theory with r²SCAN.", "The strongest bonds set the cubic forces' share, which says little of a loosely held atom.", "The carriers' medians are weighted by the heat that each mode carries, and that of the free path needn't be the product of the other two. These medians follow whichever modes still carry the heat, so more scattering can raise them.", "Branches are counted from the lowest at each wavevector.", "The phonons' mesh has 441 wavevectors, and a listed mode's share of the heat is that of all its equivalent wavevectors together. The modes nearest Γ also stand for the longer waves that the mesh misses, so their shares, and those of the lowest frequencies, depend on the mesh. The four-phonon rates are sampled at random, so the lifetime and share of a mode that is scattered mostly that way can be far off.", "Tunnelling between branches is in the conductivity, and is left out of the shares of the heat and of the medians.", "The grains' walls are taken to scatter every phonon. The values by axis within one grain have the bulk crystal's tunnelling.", "Wavevectors q are in the reciprocal axes of the conventional cell.", "The values leave out spin–orbit coupling.", "The remaining notes are on the crystal's structure and ground state.", "r²SCAN puts Cu's and Ag's filled d levels too high, so such a compound's gap is typically 0.6 to 1.1 eV too narrow, and can close."], "values": {"conductivity_W_per_m_K": 1.7, "conductivity_by_axis_W_per_m_K": {"a": 2.1, "b": 1.5, "c": 1.6}, "isotopically_pure_conductivity_W_per_m_K": 1.7, "conductivity_in_100_nm_grains_W_per_m_K": 0.92, "conductivity_by_axis_within_one_100_nm_grain_W_per_m_K": {"a": 1.1, "b": 0.73, "c": 0.88}, "frequency_below_which_heat_is_carried_in_100_nm_grains_cm-1": {"50%": 33, "90%": 103}, "percent_of_heat_by_the_lowest_three_branches_in_100_nm_grains": 59, "lattice_thermal_diffusivity_mm2_per_s": 0.89, "isochoric_heat_capacity_MJ_per_m3_K": 1.9, "heat_carriers": {"median_free_path_nm": 100, "median_speed_km_per_s": 1.9, "median_lifetime_ps": 48, "percent_of_heat_capacity_that_carries_half_the_heat": 0.19}, "frequency_below_which_heat_is_carried_cm-1": {"50%": 25, "90%": 72}, "percent_of_heat_by_frequency_cm-1": {"0 to 20": 36, "20 to 40": 45, "40 to 60": 4, "60 to 80": 7, "80 to 100": 3, "100 to 120": 3, "over 120": 3}, "percent_of_heat_by_branch": {"1": 33, "2": 32, "3": 13, "4": 4, "5": 0, "6": 0, "7 to 48": 18}, "modes_that_carry_the_most_heat": [{"branch": 2, "at": "q = (0, 1/7, 0)", "equivalent_wavevectors": 2, "frequency_cm-1": 15, "speed_km_per_s": 2.0, "lifetime_ps": 200, "percent_of_heat": 6.2}, {"branch": 1, "at": "q = (0, 0, 1/9)", "equivalent_wavevectors": 2, "frequency_cm-1": 11, "speed_km_per_s": 1.8, "lifetime_ps": 280, "percent_of_heat": 5.7}, {"branch": 2, "at": "q = (1/7, 0, 0)", "equivalent_wavevectors": 2, "frequency_cm-1": 13, "speed_km_per_s": 2.1, "lifetime_ps": 190, "percent_of_heat": 5.4}, {"branch": 3, "at": "q = (1/7, 0, 0)", "equivalent_wavevectors": 2, "frequency_cm-1": 27, "speed_km_per_s": 3.9, "lifetime_ps": 54, "percent_of_heat": 5.4}, {"branch": 1, "at": "q = (1/7, 1/7, 0)", "equivalent_wavevectors": 4, "frequency_cm-1": 19, "speed_km_per_s": 1.9, "lifetime_ps": 100, "percent_of_heat": 4.7}, {"branch": 1, "at": "q = (1/7, 0, 1/9)", "equivalent_wavevectors": 4, "frequency_cm-1": 17, "speed_km_per_s": 1.9, "lifetime_ps": 100, "percent_of_heat": 4.2}, {"branch": 3, "at": "q = (0, 1/7, 0)", "equivalent_wavevectors": 2, "frequency_cm-1": 31, "speed_km_per_s": 3.6, "lifetime_ps": 36, "percent_of_heat": 3.8}, {"branch": 1, "at": "q = (1/7, 0, 0)", "equivalent_wavevectors": 2, "frequency_cm-1": 13, "speed_km_per_s": 2.1, "lifetime_ps": 120, "percent_of_heat": 3.5}], "heat_capacity_weighted_anharmonic_linewidth_percent_of_frequency": 3.3, "cubic_forces_at_classical_thermal_displacements_percent_of_harmonic": 23, "four_phonon_percent_of_heat_carrying_phonons_scattering": 22, "tunnelling_percent_of_conductivity": 8}, "structure": {"cell": {"a": 7.704, "b": 6.544, "c": 6.316}, "sites": [["Cu", "4b", 0.2495, 0.1698, 0], ["Hg", "2a", 0, 0.3448, 0.4947], ["Ge", "2a", 0, 0.6776, 0.0033], ["S", "2a", 0, 0.3432, 0.091], ["S", "2a", 0, 0.7088, 0.6479], ["S", "4b", 0.2297, 0.8446, 0.1382]], "relaxed_in": "r²SCAN", "starting_structure": "a calculated one from the Materials Project"}, "ground_state": {"method": "r²SCAN", "program": "dft", "energy_above_hull_meV_per_atom": 1, "magnetic_order": "none"}, "notes_on_the_results": {"notes": ["The conductivity would be 34% higher without four-phonon scattering, and unchanged in the relaxation-time approximation.", "Our own correction for the longest sound waves, which phono3py's mesh samples poorly, gives 22% of the conductivity.", "Tunnelling isn't calculated again for the mean values without four-phonon scattering, with one isotope of each element and in grains, but is held at 0.13 W/(m K).", "By the fitted force constants, the lowest optical mode at Γ is 33 cm⁻¹, moving the atoms mostly along a, with 86% of its kinetic energy on Hg; and the lowest mode of the waves that double the cell, at q = (0, 1/2, 0), is 31 cm⁻¹, moving the atoms mostly along a, with 78% of its kinetic energy on Hg and 10% on S. Under 40 cm⁻¹ the fit can be off by tens of cm⁻¹, and can hide a weak instability.", "A separate calculation of its harmonic spectrum, by frozen waves, found no imaginary mode at its own wavevectors."]}, "run_times": {"this_property": ["Drawing of randomly displaced supercells: 2 s on 4 vCPUs (AMD EPYC).", "r²SCAN single point, 90 runs: from 20 s (48 atoms, 18 k-points) to 2.2 min (80 atoms, 36 k-points) on 16 vCPUs (AMD EPYC), summing to 75 min.", "r²SCAN DFPT permittivity and Born charges with their ground state (16 atoms, 120 k-points, further k-points of its own for the field's response): 2.3 min on 16 vCPUs (AMD EPYC).", "phono3py and FourPhonon, phonon Boltzmann transport with three-phonon scattering and randomly sampled four-phonon processes, after a fit of force constants to given forces (16 atoms, 441 three-phonon q-points): 3.0 min on 16 vCPUs (Intel Xeon).", "Together these used 21 vCPU-hours."]}}